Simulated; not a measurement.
{"material": "amorphous SiO₂/largely crystalline HfO₂ with an oxide layer of 75% Pb and 25% Sr", "family": "dipole layers between amorphous silica and largely crystalline hafnia", "design": {"dopant": "Pb", "codopant": "Sr", "share": 25}, "added_cations_1e14_per_cm2": {"Pb": 5.44, "Sr": 1.81}, "method": "Learned potentials made this structure. NEP89 quenched the two films, and PET-MAD relaxed them, and then, with every mass set to 25 u, melted the middle of the stack at 5000 K, held it at 3200 K for 4.5 ps, cooled it to 1400 K in 9 ps and then to 100 K, and relaxed it. r²SCAN at 500 eV (PAW, Γ point, dipole correction) then relaxed it for up to 12 steps, towards 0.12 eV/Å. Atoms tagged 0 stayed where the potentials put them, and those tagged 2 moved as one body. The undoped stacks' and crystalline oxides' values were calculated beforehand in the DFT code, with the same PAW files. A threshold shift is the vacuum step of a blank, which is the same stack with a layer of HfO₂, less this stack's.", "check_against_measurements": "This method missed its check: for six elements, differences between mean shifts were 0.32 V off, where 0.25 was allowed and predicting no change gives 0.44. That supports a large change's direction, and not its size. The other quantities are unchecked. No measured shift was compared for Pb. Measured with Sr alone, in other stacks: the most negative of five caps of unknown dose (Kirsch et al., Applied Physics Letters, 2008), whose shifts were 0.25 to 0.6 V in size (Sivasubramani et al., VLSI Symposium 2007).", "limits": "There is no silicon channel, gate metal or fixed charge, and the layer was put at the interface by hand. The potentials have no explicit long-range electrostatics. PET-MAD's energies favour large dipoles more than r²SCAN's do, so it probably exaggerates differences between layers. The slab's free faces can set its gap. The melt's height is fixed by an assumed volume for each oxide, which the added thickness mostly repeats.", "note": "This is one small glass. Its step scatters from glass to glass by 0.6 to 1.2 V, depending on the layer, so only the mean of many is a prediction. A state's shares are as the DFT code divides it among the atoms, and another division would give other shares.", "zero_of_the_shifts": "The blank only adds HfO₂ to HfO₂, which should shift nothing, yet its vacuum step lies 0.26 ± 0.05 V from that of the stack with no layer, for an unknown cause. So the zero of these shifts is unsure by about that much, and those from the blank were mostly more negative than the measured ones.", "threshold_shift_of_all_cells_V": {"mean": -1.01, "standard_error": 0.082, "cells": 128, "mean_from_the_stack_with_no_layer": -0.745}, "r2SCAN": {"vacuum_step_hafnia_less_silica_eV": 0.774, "slab_gap_eV": 2.983, "highest_filled_state_shares": {"Si": 0.0, "O": 0.95, "Hf": 0.05, "Pb": 0.0, "Sr": 0.0}, "lowest_empty_state_shares": {"Si": 0.02, "O": 0.43, "Hf": 0.03, "Pb": 0.52, "Sr": 0.01}, "threshold_shift_V": -2.607, "largest_force_left_eV_per_angstrom": 0.079, "dopants": {"Pb": {"effective_coordination_number": 3.51, "oxygen_bond_angstrom": 2.348, "share_of_its_oxygens_on_Si": 0.68, "share_of_its_oxygens_on_Hf": 0.53}, "Sr": {"effective_coordination_number": 5.19, "oxygen_bond_angstrom": 2.5, "share_of_its_oxygens_on_Si": 0.73, "share_of_its_oxygens_on_Hf": 0.36}}, "Si_O_Si_bridges": 40, "oxygens_on_one_Si": 16, "O_O_bonds": 0}, "structure_from_the_learned_potentials": {"cell_angstrom": [10.5, 10.5, 30.0], "elements": "Si O O O O Si O Si O O O O O O O O Si O O O O Si Si O Si Si Si Si O O O O O O O O O Si O O O Si Si O O O Si O Si Si Si Si O O Si O O O O O O O Si Si O O Si Si O Si O O Hf O O O Hf O O Hf O Hf Hf Hf O O O Hf Hf Hf O O O O O O O O O O O Hf O Hf Hf O O O Hf Hf O Hf O Hf O O O O O Hf Hf O O O O O Hf O O O O Hf Hf O Hf O O O O O O O Hf Hf O O O Pb Sr O Pb Pb O Sr Pb Pb O O Pb O", "tags": "1111100110011010000000000111011101111111110010011001101101101011000000012121111111212112121212121221222211211111112122222122211122122111222212221111111111111111", "positions_angstrom": [[8.26, 8.358, 16.84], [5.565, 3.716, 11.085], [7.755, 9.858, 13.072], [1.01, 5.749, 12.46], [3.99, 0.124, 10.476], [8.188, 0.898, 7.021], [1.486, 5.811, 5.372], [2.686, 10.153, 11.387], [4.481, 5.92, 12.113], [5.612, 6.841, 7.369], [10.018, 4.666, 8.632], [8.158, 3.186, 10.363], [9.165, 9.699, 16.992], [2.063, 1.444, 7.992], [8.76, 9.222, 10.594], [3.98, 1.221, 6.044], [5.26, 0.381, 6.614], [0.76, 6.857, 7.688], [5.217, 0.581, 8.215], [10.128, 4.132, 6.125], [8.543, 2.496, 7.348], [6.962, 6.324, 8.167], [1.515, 7.2, 6.281], [6.756, 0.891, 6.209], [4.861, 9.972, 9.323], [1.336, 4.609, 11.379], [9.573, 2.384, 10.706], [6.928, 8.724, 13.948], [9.312, 0.175, 6.047], [2.854, 0.469, 12.732], [7.645, 5.135, 11.994], [2.813, 3.936, 11.421], [3.102, 7.544, 6.495], [10.298, 9.226, 12.635], [3.564, 0.999, 16.24], [2.693, 8.538, 11.555], [6.248, 9.432, 9.978], [1.618, 4.693, 16.972], [1.458, 10.395, 10.268], [10.289, 1.681, 9.396], [6.726, 5.44, 9.524], [4.305, 4.344, 11.982], [1.259, 4.335, 6.086], [4.125, 8.691, 8.63], [1.41, 5.63, 10.022], [7.865, 5.227, 7.302], [2.407, 1.551, 6.362], [8.902, 5.293, 14.35], [7.56, 5.62, 13.543], [0.943, 5.465, 8.509], [9.067, 4.085, 7.38], [7.716, 9.182, 9.344], [5.362, 9.091, 13.76], [0.387, 9.993, 7.911], [9.061, 10.026, 12.072], [7.302, 7.233, 13.461], [1.448, 0.438, 5.666], [9.209, 1.138, 11.717], [4.401, 3.489, 13.386], [7.754, 7.709, 8.6], [0.185, 3.454, 11.27], [8.077, 10.421, 8.366], [7.032, 4.358, 10.716], [5.517, 3.51, 14.606], [0.643, 8.482, 5.729], [5.111, 9.277, 6.29], [0.287, 9.986, 6.288], [4.492, 8.036, 7.173], [2.027, 2.975, 5.628], [0.948, 0.635, 8.912], [1.867, 4.512, 7.589], [2.205, 3.257, 17.311], [8.459, 9.764, 23.089], [10.349, 8.141, 18.704], [4.578, 9.758, 24.576], [8.504, 1.226, 18.742], [1.819, 1.073, 20.245], [8.627, 6.604, 20.927], [2.095, 8.954, 16.691], [7.623, 2.892, 19.189], [5.824, 6.439, 20.172], [4.037, 8.035, 20.383], [0.624, 1.003, 24.186], [1.773, 7.484, 18.015], [7.344, 1.016, 22.806], [0.728, 6.014, 20.865], [3.894, 7.656, 18.361], [5.876, 1.01, 24.2], [9.218, 4.96, 16.992], [3.216, 6.249, 23.095], [0.566, 10.032, 20.628], [1.77, 9.751, 24.614], [8.93, 4.563, 18.949], [4.579, 6.252, 24.577], [3.473, 6.14, 21.027], [1.771, 6.248, 24.614], [2.049, 8.028, 19.893], [7.024, 6.264, 24.628], [1.774, 2.749, 24.613], [8.614, 3.02, 20.956], [4.629, 4.508, 22.612], [0.627, 8.001, 24.191], [4.625, 1.006, 22.614], [0.626, 4.501, 24.19], [4.097, 2.457, 17.538], [6.009, 2.92, 20.509], [4.582, 2.76, 24.569], [7.891, 3.503, 16.998], [9.75, 10.191, 19.011], [0.125, 7.846, 20.716], [0.888, 0.692, 18.397], [4.927, 1.045, 20.43], [4.426, 4.325, 18.625], [10.22, 4.349, 20.542], [9.872, 1.015, 22.602], [3.513, 1.021, 18.981], [9.876, 8.009, 22.607], [4.629, 8.0, 22.617], [9.829, 9.764, 24.56], [5.875, 4.511, 24.202], [8.462, 6.264, 23.095], [5.716, 9.371, 20.247], [7.347, 8.012, 22.809], [7.024, 2.762, 24.622], [7.021, 9.762, 24.619], [8.632, 9.351, 20.66], [4.835, 4.696, 20.538], [3.369, 9.995, 21.011], [2.098, 1.001, 22.798], [9.83, 6.259, 24.568], [7.36, 8.155, 18.175], [8.46, 2.765, 23.091], [3.215, 9.752, 23.097], [2.658, 5.92, 16.629], [7.265, 7.938, 20.153], [0.401, 4.519, 15.858], [9.873, 4.512, 22.606], [2.102, 7.999, 22.805], [7.346, 4.518, 22.811], [2.098, 4.5, 22.8], [0.862, 2.793, 20.337], [9.832, 2.76, 24.562], [5.877, 8.008, 24.204], [3.214, 2.752, 23.092], [4.792, 3.696, 16.03], [6.3, 2.114, 14.536], [3.478, 2.5, 20.994], [4.977, 5.876, 17.123], [7.571, 1.163, 16.382], [5.89, 1.724, 18.284], [5.162, 0.9, 12.78], [4.32, 9.46, 16.749], [6.351, 4.9, 14.351], [0.497, 7.875, 10.834], [3.577, 7.484, 13.323], [0.212, 6.519, 14.414], [0.702, 5.511, 18.082], [8.887, 6.893, 16.521], [1.323, 0.634, 16.185], [7.29, 8.843, 15.55]]}, "structure_after_r2SCAN": {"cell_angstrom": [10.5, 10.5, 30.0], "elements": "Si O O O O Si O Si O O O O O O O O Si O O O O Si Si O Si Si Si Si O O O O O O O O O Si O O O Si Si O O O Si O Si Si Si Si O O Si O O O O O O O Si Si O O Si Si O Si O O Hf O O O Hf O O Hf O Hf Hf Hf O O O Hf Hf Hf O O O O O O O O O O O Hf O Hf Hf O O O Hf Hf O Hf O Hf O O O O O Hf Hf O O O O O Hf O O O O Hf Hf O Hf O O O O O O O Hf Hf O O O Pb Sr O Pb Pb O Sr Pb Pb O O Pb O", "tags": "1111100110011010000000000111011101111111110010011001101101101011000000012121111111212112121212121221222211211111112122222122211122122111222212221111111111111111", "positions_angstrom": [[8.336, 8.835, 16.726], [5.677, 3.85, 11.208], [7.729, 10.097, 12.944], [1.074, 5.831, 12.445], [4.018, 0.138, 10.49], [8.188, 0.898, 7.021], [1.486, 5.811, 5.372], [2.694, 10.25, 11.411], [4.496, 6.126, 11.967], [5.612, 6.841, 7.369], [10.018, 4.666, 8.632], [8.231, 3.279, 10.38], [9.146, 10.23, 16.891], [2.063, 1.444, 7.992], [8.795, 9.275, 10.566], [3.98, 1.221, 6.044], [5.26, 0.381, 6.614], [0.76, 6.857, 7.688], [5.217, 0.581, 8.215], [10.128, 4.132, 6.125], [8.543, 2.496, 7.348], [6.962, 6.324, 8.167], [1.515, 7.2, 6.281], [6.756, 0.891, 6.209], [4.861, 9.972, 9.323], [1.409, 4.689, 11.383], [9.649, 2.466, 10.686], [6.932, 8.984, 13.86], [9.312, 0.175, 6.047], [2.756, 0.693, 12.67], [7.824, 5.364, 11.906], [2.903, 4.053, 11.354], [3.102, 7.544, 6.495], [10.269, 9.29, 12.637], [3.696, 1.684, 16.094], [2.695, 8.659, 11.681], [6.251, 9.42, 9.956], [1.715, 5.281, 16.951], [1.481, 10.399, 10.247], [10.32, 1.728, 9.363], [6.729, 5.453, 9.511], [4.354, 4.546, 11.962], [1.259, 4.335, 6.086], [4.125, 8.691, 8.63], [1.426, 5.68, 9.999], [7.865, 5.227, 7.302], [2.407, 1.551, 6.362], [8.975, 5.674, 14.315], [7.664, 5.921, 13.439], [0.943, 5.465, 8.509], [9.067, 4.085, 7.38], [7.724, 9.181, 9.347], [5.36, 9.299, 13.67], [0.387, 9.993, 7.911], [9.078, 10.124, 12.026], [7.339, 7.515, 13.32], [1.448, 0.438, 5.666], [9.311, 1.219, 11.68], [4.351, 3.808, 13.425], [7.754, 7.709, 8.6], [0.278, 3.512, 11.242], [8.077, 10.421, 8.366], [7.125, 4.467, 10.756], [5.563, 3.875, 14.549], [0.643, 8.482, 5.729], [5.111, 9.277, 6.29], [0.287, 9.986, 6.288], [4.492, 8.036, 7.173], [2.027, 2.975, 5.628], [0.948, 0.635, 8.912], [1.867, 4.512, 7.589], [2.325, 3.875, 17.353], [8.568, 10.424, 22.99], [10.51, 8.762, 18.591], [4.687, 10.417, 24.476], [8.6, 1.826, 18.67], [1.899, 1.76, 20.09], [8.748, 7.217, 20.838], [2.303, 9.598, 16.716], [7.722, 3.5, 19.135], [5.957, 7.048, 20.151], [4.158, 8.66, 20.333], [0.733, 1.662, 24.086], [1.903, 8.083, 17.956], [7.453, 1.675, 22.706], [0.849, 6.688, 20.764], [4.042, 8.16, 18.307], [5.985, 1.67, 24.1], [9.306, 5.483, 16.904], [3.325, 6.908, 22.995], [0.679, 10.716, 20.49], [1.878, 10.41, 24.514], [8.957, 5.212, 18.849], [4.688, 6.911, 24.477], [3.579, 6.771, 20.928], [1.88, 6.907, 24.514], [2.195, 8.707, 19.803], [7.133, 6.923, 24.528], [1.883, 3.408, 24.513], [8.728, 3.671, 20.857], [4.738, 5.167, 22.512], [0.736, 8.66, 24.091], [4.734, 1.665, 22.514], [0.735, 5.16, 24.09], [4.198, 3.098, 17.494], [6.108, 3.554, 20.46], [4.69, 3.419, 24.469], [7.997, 4.028, 16.903], [9.868, 10.805, 18.866], [0.268, 8.523, 20.631], [0.963, 1.364, 18.237], [5.032, 1.661, 20.349], [4.627, 4.965, 18.512], [10.301, 5.049, 20.43], [9.98, 1.674, 22.503], [3.619, 1.527, 18.825], [9.985, 8.668, 22.507], [4.738, 8.659, 22.518], [9.938, 10.423, 24.461], [5.984, 5.17, 24.102], [8.571, 6.923, 22.995], [5.842, 9.978, 20.109], [7.456, 8.671, 22.71], [7.133, 3.421, 24.522], [7.13, 10.421, 24.519], [8.777, 9.935, 20.482], [4.953, 5.332, 20.458], [3.501, 10.644, 20.921], [2.207, 1.66, 22.698], [9.939, 6.918, 24.468], [7.446, 8.557, 18.051], [8.569, 3.424, 22.991], [3.324, 10.411, 22.997], [2.739, 6.502, 16.553], [7.391, 8.518, 20.051], [0.532, 5.037, 15.813], [9.982, 5.172, 22.506], [2.211, 8.658, 22.705], [7.455, 5.177, 22.711], [2.207, 5.159, 22.7], [0.951, 3.493, 20.184], [9.941, 3.42, 24.463], [5.986, 8.667, 24.104], [3.323, 3.411, 22.992], [4.942, 4.229, 15.976], [6.331, 2.473, 14.488], [3.562, 3.101, 20.831], [5.094, 6.522, 17.013], [7.636, 1.694, 16.366], [5.964, 2.304, 18.283], [5.032, 1.153, 12.912], [4.486, 10.267, 17.116], [6.409, 5.202, 14.133], [0.581, 7.924, 10.873], [3.717, 7.604, 13.389], [0.298, 6.923, 14.341], [0.777, 6.085, 18.034], [9.079, 7.432, 16.371], [1.504, 1.188, 16.039], [7.321, 9.177, 15.434]]}, "run_times": ["melt and quench of 2 cells with the learned potential PET-MAD, 64 runs (160 atoms): 2,044 to 4,398 s each on 4 vCPUs (AMD EPYC, Intel Xeon).", "r²SCAN relaxation, 128 runs (160 atoms): 132 to 1,260 s each on 16 vCPUs (AMD EPYC, Intel Xeon).", "HSE06 single point, 4 runs (160 atoms): 402 to 963 s each on 16 vCPUs (AMD EPYC, Intel Xeon)."]}